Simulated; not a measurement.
{"formula": "GaS", "space_group": "P6_3/mmc", "property": "relaxed structure and ground state", "method": {"name": "SCAN", "program": "VASP 6.6.1", "in_general": "The crystal is relaxed with density functional theory in VASP, a plane-wave PAW code, using SCAN, a meta-GGA functional, with spin. DFT starts from a learned potential's guess (PET-MAD or PET-OMat) where that lies near the starting structure, and from the starting structure too where the guess goes far. A few collinear magnetic orders are tried wherever a moment survives, and the relaxation keeps the starting symmetry unless such an order lowers it. All this is at 0 K, for perfectly ordered crystals, without zero-point energy, spin–orbit coupling, a Hubbard U or long-range dispersion forces. VASP gives the energies, forces and stresses, and our own optimiser moves the atoms and the cell, with the stress corrected for the finite cutoff."}, "structure": {"cell": {"a": 3.591, "c": 15.999}, "sites": [["Ga", "4f", "1/3", "2/3", 0.1738], ["S", "4f", "1/3", "2/3", 0.6071]], "relaxed_in": "SCAN", "starting_structure": "a measured one from the Crystallography Open Database", "before_relaxation": {"space_group": "P6_3/mmc", "cell": {"a": 3.585, "c": 15.5}, "sites": [["Ga", "4f", "1/3", "2/3", 0.17], ["S", "4f", "1/3", "2/3", 0.6]]}}, "values": {"volume_Å3_per_atom": 22.33, "density_g_per_cm3": 3.78, "formation_energy_eV_per_atom": -0.731, "band_gap_eV": 2.06, "least_direct_gap_eV": 2.25, "magnetic_order": "none"}, "measured": ["Measured at an unlisted temperature: a = 3.585 Å and c = 15.500 Å (Wyckoff, Crystal Structures, volume 1, 1963; COD 9008966). The relaxed volume is 3.6% larger. In the measured cell, the relaxed fractional coordinates put every atom within 0.11 Å of its measured place."], "notes_on_the_results": {"notes": ["Relaxed GaS: space group P6_3/mmc, 8 atoms in the primitive cell, 22.33 Å³ per atom, 3.78 g/cm³", "Neighbours: Ga has 3 S at 2.33 Å and 1 Ga at 2.44 Å [GaS₃, with angles of 101°]. S has 3 Ga at 2.33 Å.", "The strongest bonds, judged by their lengths, form layers, and the shortest contact between those is S–S at 4.01 Å.", "Formation energy: −0.731 eV per atom, from α-Ga (space group Cmce) and orthorhombic S₈ (space group Fddd).", "Magnetism: no moments survive from a start with parallel spins.", "Band gap (SCAN): 2.06 eV, indirect, from Γ to M. The least direct gap is 2.25 eV, at Γ."]}, "run_times": {"this_calculation": ["VASP, SCAN single point (8 atoms, 50 k-points, spin-polarised, light settings): 13 min on 4 vCPUs (AMD EPYC).", "The learned potential PET-OMat, finite-difference Hessian to precondition DFT's relaxation, 2 runs (8 atoms): 9 to 11 s each on 4 vCPUs.", "VASP, SCAN relaxation, 2 runs (8 atoms): 18 min (50 k-points, 6 steps) and 48 min (162 k-points, 5 steps) on 16 vCPUs (AMD EPYC).", "VASP, SCAN single point with band energies (8 atoms, 98 k-points, bands at 61 k-points): 6.5 min on 16 vCPUs (AMD EPYC).", "Together these used 20 vCPU-hours."]}}